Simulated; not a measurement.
{"formula": "WSi2O6", "space_group": "C2/c", "property": "lattice thermal conductivity", "of": {"temperature_K": 300}, "method": {"name": "harmonic phonons by finite displacements in r²SCAN+U", "program": "Our DFT code for the forces and phonopy 4.13 for the interpolation, with our own scripts for the force constants and sums", "known_error": "In our tests of r²SCAN, 11 of 136 crystals with a measured structure had an imaginary mode, and in 7 crystals whose lowest mode was at 20i to 73i cm⁻¹, VASP's lay within 9 cm⁻¹ of it."}, "notes": ["Wavevectors q are in the reciprocal axes of the conventional cell.", "The values leave out spin–orbit coupling.", "The remaining notes are on the crystal's structure and ground state.", "The gap in r²SCAN+U may be too narrow, but a U on Mo or W can also open a gap in a crystal that is really a metal.", "The magnetic orders were compared without spin–orbit coupling, which is strong on W, and can change which is lowest.", "r²SCAN+U can choose the wrong magnetic order, or give one to a crystal that really has none."], "caution": "The crystal's structure or ground state is in some doubt; see the notes after the results.", "values": {"conductivity_W_per_m_K": null}, "structure": {"cell": {"a": 9.724, "b": 9.093, "c": 5.373, "beta": 110.65}, "sites": [["W", "4e", 0, 0.1061, 0.25], ["Si", "8f", 0.1933, 0.4187, 0.2457], ["O", "8f", 0.1237, 0.0641, 0.6352], ["O", "8f", 0.1397, 0.2516, 0.2082], ["O", "8f", 0.1387, 0.4977, 0.4636]], "relaxed_in": "r²SCAN+U (U = 3 eV on W)", "starting_structure": "a calculated one from the Alexandria database"}, "ground_state": {"method": "r²SCAN+U", "program": "our DFT code", "energy_above_hull_meV_per_atom": 84, "magnetic_order": "ferromagnetic", "kind_of_order_is_decided_in_this_method": false}, "notes_on_the_results": {"notes": ["No conductivity was calculated, since the Boltzmann equation needs every phonon to be real.", "There are imaginary modes at 1 of the 8 wavevectors that were calculated. The lowest calculated mode is 13i cm⁻¹ at q = (0, 1/4, 0). It has 57% of its kinetic energy on W, 27% on O and 15% on Si, and moves the atoms mostly along c. So the crystal would probably distort at 0 K, unless zero-point motion prevents it. Heat can make such a structure stable, which harmonic phonons can't show. The interpolation between the waves goes down to 41i cm⁻¹, which may be its own error.", "The remaining notes are on the crystal's structure and ground state.", "Started from a learned potential's guess instead, DFT relaxes the crystal into another form, with space group C2/c and 11.99 Å³ per atom, which is 10 meV per atom lower.", "Another structure of this formula, one from the Materials Project in space group C2/c too, with much the same sites but 3% smaller in volume, lies 10 meV per atom below the crystal.", "The magnetic order is undecided, since the lowest states are too close to rank with confidence.", "The gap depends on the order: in r²SCAN+U and on the same k-points, another state, with opposed spins and no net moment, has a gap that is 0.06 eV wider.", "A U works against bonds between atoms of Mo or W, and favours moments in their place: in our tests with r²SCAN, it removed the pairs of MoO₂'s measured structure, and took the real La₂Mo₂O₇ from 9 to 67 meV per atom above the hull. Here such atoms have moments and lie near enough to bond, so those moments, the structure and any gap may be false, and the crystal may seem more stable than it is."]}, "run_times": {"this_property": ["Our DFT code, r²SCAN+U single point, 155 runs (spin-polarised): from 16 s (18 atoms, 120 k-points) to 9.6 min (144 atoms, 21 k-points) on 16 vCPUs, summing to 4.7 h.", "Our DFT code, PBEsol+U single point, 5 runs (18 atoms, spin-polarised): from 5 s (24 k-points, light settings) to 19 s (168 k-points) on 4 vCPUs, summing to 48 s.", "Our DFT code, PBEsol+U search for the lowest filling of the orbitals, 2 runs (18 atoms, 12 k-points, spin-polarised, light settings): 6 to 48 s each on 4 vCPUs (Intel Xeon).", "Our DFT code, PBEsol+U relaxation (18 atoms, 45 k-points, spin-polarised, 6 steps): 18 s on 4 vCPUs (Intel Xeon Platinum 8488C).", "Our DFT code, PBEsol+U single point with band energies, 2 runs (18 atoms, 168 k-points, spin-polarised): 7 s (bands at 30 k-points) and 15 s (bands at 108 k-points) on 16 vCPUs (AMD EPYC).", "Our DFT code, PBEsol+U single point with band energies (18 atoms, 168 k-points, bands at 10 k-points, spin-polarised): 35 s on 4 vCPUs (Intel Xeon Platinum 8488C).", "Our DFT code, PBEsol+U DFPT permittivity and Born charges with their ground state (18 atoms, 75 k-points, spin-polarised): 43 s on one H100 GPU.", "phonopy, phonon spectrum and thermal properties from given force constants (18 atoms): 7 s on 4 vCPUs (AMD EPYC).", "phonopy, phonon density of states from given force constants (18 atoms): 3 s on 4 vCPUs (AMD EPYC).", "Together these used 76 vCPU-hours and 43 s of an H100."]}}